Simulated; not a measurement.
{"formula": "ZnBeS2", "space_group": "Pna2_1", "property": "surface energy and band edges", "of": {"face": "(0 1 0)", "termination": "S, with ZnBe at 0.11 Å beneath it as cut"}, "method": {"name": "r²SCAN on a slab, with HSE06 for the band edges that are marked so", "program": "dft", "known_error": "In our tests on ten faces, ionisation energies were on average 0.4 eV off in HSE06 and 0.8 in r²SCAN, and up to 1.1 and 1.7 too low (MgO), and seven faces' affinities 0.3 and 0.4 eV off on average, and up to 0.9 and 1.2; the surface energy is untested."}, "notes": ["The band edges are the crystal's own, and leave out the face's states in the gap.", "The cut breaks 5.4 Be–S (2.12 Å) and 5.4 Zn–S (2.33 Å) bonds per nm², for the two new faces together.", "The slab is bare and stoichiometric. A learned potential (PET-OMat) chose its cut and starting positions, from which r²SCAN relaxed it, with its middle held. A reconstruction may have been missed.", "The remaining notes are on the crystal's structure and ground state.", "The gap in r²SCAN is typically 20 to 30% too narrow, by our tests."], "structure": {"cell": {"a": 6.238, "b": 7.251, "c": 5.95}, "sites": [["Zn", "4a", 0.0877, 0.1239, 0], ["Be", "4a", 0.077, 0.6255, 0.0015], ["S", "4a", 0.0669, 0.6096, 0.6447], ["S", "4a", 0.0988, 0.1404, 0.6093]], "relaxed_in": "r²SCAN", "starting_structure": "a calculated one from the Alexandria database", "slab": {"atoms": 48, "thickness_A": 21.8, "surface_cell": {"a": 5.95, "b": 6.24, "gamma": 90.0}}}, "values": {"surface_energy_J_per_m2": 0.55, "ionisation_energy_eV": 6.45, "electron_affinity_eV": 2.42, "ionisation_energy_hse06_eV": 6.85, "electron_affinity_hse06_eV": 2.19, "gap_at_face_eV": 3.91, "empty_surface_states_below_conduction_bottom_eV": 0.12, "tensile_surface_stress_averaged_over_directions_N_per_m": 0.2, "outer_atoms_move_out_from_slab_middle_A": {"S": 0.09}}, "ground_state": {"method": "r²SCAN", "program": "dft", "energy_above_hull_meV_per_atom": 14, "magnetic_order": "none"}, "run_times": {"this_property": ["The learned potential PET-OMat, first guess at the structure, which DFT may not use (16 atoms): 8 s on 4 vCPUs (AMD EPYC).", "The learned potential PET-OMat, screening and relaxations of candidate slabs, 3 runs (at most 128 atoms): from 55 s (1 face) to 7.1 min (13 faces) on 16 vCPUs (AMD EPYC), summing to 10 min.", "r²SCAN relaxation in a fixed cell, 8 runs (cell with vacuum): from 14 s (32 atoms, 9 k-points, 4 steps) to 38 s (80 atoms, 6 k-points, 4 steps) on 16 vCPUs (AMD EPYC), summing to 3.1 min.", "r²SCAN single point, 11 runs (cell with vacuum): from 12 s (48 atoms, 6 k-points) to 46 s (80 atoms, 12 k-points) on 16 vCPUs (AMD EPYC), summing to 5.0 min.", "r²SCAN single point, 6 runs: from 15 s (16 atoms, 48 k-points) to 41 s (32 atoms, 12 k-points, cell with vacuum) on 4 vCPUs (AMD EPYC), summing to 2.2 min.", "r²SCAN single point with band energies, 4 runs (cell with vacuum): from 51 s (48 atoms, 12 k-points, bands at 29 k-points) to 2.0 min (80 atoms, 12 k-points, bands at 22 k-points) on 16 vCPUs (AMD EPYC), summing to 5.6 min.", "r²SCAN single point with band energies, 2 runs (16 atoms, bands at 1 k-point): 10 s (24 k-points) and 12 s (36 k-points) on 4 vCPUs (AMD EPYC).", "HSE06 single point with band energies (16 atoms, 24 k-points, bands at 3 k-points): 20 s on 16 vCPUs (AMD EPYC).", "HSE06 single point, 4 runs (6 k-points, cell with vacuum): from 31 s (32 atoms) to 96 s (48 atoms) on 16 vCPUs (AMD EPYC), summing to 4.1 min.", "Together these used 7.7 vCPU-hours.", "These runs were for 4 cuts of its faces together."]}}